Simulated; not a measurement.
{"formula": "MnCoRhAl", "space_group": "F-43m", "property": "altermagnetism and spin splitting", "method": {"name": "r²SCAN", "program": "dft", "known_error": "Its classing of a given order agreed with a second analysis for all 137 antiferromagnets in our tests, so it is as sure as the calculated order and structure."}, "notes": ["The remaining notes are on the crystal's structure and ground state.", "r²SCAN puts the magnetic metals Cr, Fe and Co too low in energy beside many of their compounds, so one that has been made can seem unstable, most of all where that element is among its competing phases.", "r²SCAN can give a metal moments that are too large, or that the real one lacks, and can choose the wrong order."], "caution": "The crystal's structure or ground state is in some doubt; see the notes after the results.", "values": {"is_altermagnet": false, "largest_spin_moment_within_a_sphere_μB": 3.65}, "structure": {"cell": {"a": 5.913}, "sites": [["Mn", "4a", 0, 0, 0], ["Co", "4c", 0.25, 0.25, 0.25], ["Rh", "4d", 0.75, 0.75, 0.75], ["Al", "4b", 0.5, 0.5, 0.5]], "relaxed_in": "r²SCAN", "starting_structure": "a calculated one from the Open Quantum Materials Database"}, "ground_state": {"method": "r²SCAN", "program": "dft", "energy_above_hull_meV_per_atom": 104, "magnetic_order": "antiferromagnetic", "kind_of_order_is_decided_in_this_method": false}, "notes_on_the_results": {"notes": ["In the calculated order, spins are opposed in 1/4 of the Co–Mn pairs at 2.56 Å. The real crystal's pattern can be another.", "It isn't an altermagnet, since a translation takes one spin's atoms to the other's, which makes the two spins' bands the same at every k-point. None of the orders that were searched is one.", "The remaining notes are on the crystal's structure and ground state.", "The magnetic order is undecided, since the lowest states are too close to rank with confidence.", "In its magnetic order, a distortion strains the crystal by up to 0.4% and shifts atoms by up to 0.03 Å, which is averaged out in the structure that is given."]}}